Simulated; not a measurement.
{"formula": "AgZn2In2", "space_group": "P4/mbm", "property": "relaxed structure and formation energy", "method": {"name": "r²SCAN", "program": "dft", "known_error": "On alloys and other crystals with few anions or none in our tests, it missed measured formation enthalpies by 0.05 eV per atom and volumes by 1.5% on average. Its competing phases and elements may have used any of our builds. Put on one zero, their energies agreed within 0.13 meV per atom in nine of ten, but about one magnetic run in fifty ended in another state."}, "notes": ["A learned potential took the relaxation's first steps, and DFT finished it. No distortion of lower symmetry was looked for, except any that an order of spins or orbitals brings, so the crystal may be unstable against one.", "The hull is built from a list of measured and predicted phases of these elements, in the same method. Most of those were relaxed by a learned potential and then loosely by DFT, which in a few left the potential's cell as it was.", "In our tests the cohesive energies of 22 transition metals missed by 0.4 eV per atom on average, and a compound carries its elements' errors in proportion.", "The states at the Fermi level are averaged over about 0.1 eV.", "The formation energy is relative to fcc Ag, hcp Zn and tetragonal In.", "Our list of phases has no other structure of this formula, so none was compared."], "values": {"formation_energy_eV_per_atom": 0.074, "energy_above_hull_meV_per_atom": 115, "cohesive_energy_eV_per_atom": 2.05, "band_gap_eV": 0.0, "states_at_fermi_level_per_eV_per_atom": 0.3, "unenhanced_sommerfeld_coefficient_mJ_per_K2_per_mol_of_atoms": 0.71, "density_g_per_cm3": 7.85, "volume_Å3_per_atom": 19.81, "magnetic_order": "none", "dimensions_of_bonding": 3, "is_polar": false, "nearest_neighbours_Å": {"Zn–Zn": 2.56, "Ag–Zn": 2.69, "Zn–In": 2.82}, "neighbours": {"Ag": "4 Zn at 2.69 Å and 8 In at 3.29 Å [distorted cuboctahedron]", "Zn": "1 Zn at 2.56 Å, 2 Ag at 2.69 Å and 6 In (2 at 2.82 and 4 at 2.98 Å)", "In": "6 Zn (2 at 2.82 and 4 at 2.98 Å), 4 Ag at 3.29 Å and 1 In at 3.39 Å"}, "lowest_mixture_of_other_formulas": [{"formula": "Ag3ZnIn8", "space_group": "Pm-3m", "share_of_atoms": 0.533, "formation_energy_eV_per_atom": -0.052, "structure_is_by_analogy": true}, {"formula": "AgZn5", "space_group": "P-62m", "share_of_atoms": 0.4, "formation_energy_eV_per_atom": -0.032, "structure_is_from": "OQMD"}, {"formula": "ZnIn2", "space_group": "Fm-3m", "share_of_atoms": 0.067, "formation_energy_eV_per_atom": -0.011, "structure_is_from": "Alexandria"}], "energy_above_that_mixture_meV_per_atom": 115}, "structure": {"cell": {"a": 6.873, "c": 4.193}, "sites": [["Ag", "2a", 0, 0, 0], ["Zn", "4g", 0.1315, 0.6315, 0], ["In", "4h", 0.3257, 0.8257, 0.5]], "relaxed_in": "r²SCAN", "before_relaxation": {"source": "a calculated one from the Alexandria database", "space_group": "P4/mbm", "cell": {"a": 6.967, "c": 4.256}, "sites": [["Ag", "2a", 0, 0, 0], ["Zn", "4g", 0.1317, 0.6317, 0], ["In", "4h", 0.3256, 0.8256, 0.5]]}}, "notes_on_the_results": {"notes": ["No lower state came from starting with parallel spins."]}, "run_times": {"relaxation_and_ground_state": ["The learned potential PET-MAD, first guess at the structure, which DFT may not use (10 atoms): 12 s on 4 vCPUs (AMD EPYC).", "r²SCAN single point, 5 runs (10 atoms): from 8 s (48 k-points, spin-polarised) to 17 s (400 k-points) on 4 vCPUs (Intel Xeon), summing to 62 s.", "r²SCAN relaxation (10 atoms, 192 k-points, 4 steps): 12 s on 4 vCPUs (Intel Xeon).", "r²SCAN single point with band energies (10 atoms, 216 k-points, bands at 115 k-points): 13 s on 16 vCPUs (Intel Xeon).", "Together these used 9.2 vCPU-minutes."]}}